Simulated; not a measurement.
{"formula": "CeTeI", "space_group": "Pmmn", "property": "refractive index and optical absorption", "method": {"name": "r²SCAN+rVV10 by independent particles, moved to HSE06's gap, without excitons, local fields, phonons or spin–orbit coupling", "program": "dft", "known_error": "We have no test on magnets, and in our tests on 54 other crystals with direct gaps over 1.2 eV, it missed the refractive index measured below the gap by 3% on average."}, "notes": ["Spin–orbit coupling, which is left out, splits a partly filled f shell, and may change the gap and this spectrum markedly.", "The onsets share the error of HSE06's gap. We have no test on such magnets, and in our tests on 44 magnetic insulators of 3d metals HSE06 missed the measured gap by 0.7 eV on average.", "The remaining notes are on the crystal's structure and ground state.", "r²SCAN leaves the 4f electron of trivalent Ce at the Fermi level, which can make an insulator a metal. A partly filled 4f shell has several states in r²SCAN, and a calculation can end in one that is up to 0.1 eV per atom above the lowest.", "r²SCAN+rVV10 can choose the wrong magnetic order, or give one to a crystal that really has none."], "caution": "Some of these results are doubtful; see the notes after them.", "values": {"refractive_index_at_long_wavelengths": 2.23, "electronic_permittivity": 4.99, "refractive_index_at_589_nm": 2.35, "refractive_index_at_589_nm_by_polarisation": {"along a": 2.35, "along b": 2.45, "along c": 2.25}, "birefringence_at_long_wavelengths": 0.149, "birefringence_at_589_nm": 0.195, "abbe_number": null, "onset_of_direct_absorption_at_1_per_μm_eV": 3.19, "onset_above_band_gap_eV": 0.6, "onset_of_direct_absorption_at_10_per_μm_eV": 3.83, "direct_absorption_at_589_nm_per_μm": 0, "efficiency_of_an_ideal_solar_cell_0.5_μm_thick_by_direct_absorption_percent": 4.1}, "structure": {"origin_choice": 2, "cell": {"a": 4.593, "b": 6.296, "c": 8.731}, "sites": [["Ce", "2a", 0.25, 0.25, 0.1484], ["Te", "2b", 0.25, 0.75, 0.1071], ["I", "2b", 0.25, 0.75, 0.6041]], "relaxed_in": "r²SCAN+rVV10", "starting_structure": "a calculated one from the Alexandria database"}, "ground_state": {"method": "r²SCAN+rVV10", "program": "dft", "energy_above_hull_meV_per_atom": 54, "magnetic_order": "antiferromagnetic", "kind_of_order_is_decided_in_this_method": false}, "notes_on_the_results": {"notes": ["Every transition is moved up by 1.61 eV, which makes the least direct gap 2.61 eV, as in HSE06. That is also its band gap, to within 0.02 eV.", "The transition across r²SCAN+rVV10's least direct gap is forbidden or nearly so: its Kane energy 2|p|²/m is under 0.01 eV. The first transition at that point whose mean Kane energy is 1 eV or more lies 1.98 eV higher.", "Direct absorption that is under 1 per μm, but can still matter in a thick piece, begins at the least direct gap of 2.61 eV.", "Some polarisation reaches 1 per μm at 2.62 eV, but from 2.76 to 3.17 eV none does, and only at 3.22 eV do they all. By axis, it is first reached at 2.62 eV along a, 3.21 eV along b and 3.18 eV along c. In between, the strongest absorption falls back to 0.00 per μm, at 2.98 eV.", "Up to 10 eV, the mean ε₂, smoothed by 0.1 eV, has peaks of 7.7 at 4.6 eV and 7.4 at 7.6 eV.", "The mean index rises by 0.1076 from 656 to 486 nm, for an Abbe number of 12.6, which doesn't count, since the crystal absorbs at or near those wavelengths.", "Sunlight (AM1.5G) offers 5.1 mA/cm² above the band gap of 2.59 eV, of which a film 500 nm thick on a mirror, with no reflection at its front, absorbs 2.0. With only the radiative loss of a perfect absorber with that gap, a film's efficiency would be 4.1%. That is as uncertain as the absorption near the edge.", "The shift exceeds the gap that it corrects, so the strength of the absorption near the edge is uncertain. Where that absorption is strong, the index is uncertain too, even at long wavelengths. In a magnet one shift for all transitions is crude, and those within an ion's own shell, which colour many such crystals, are missing. Local fields would lower the index and the absorption most for light polarised perpendicular to its layers. In our tests on four layered semiconductors, that index less the one within the layers was 0.2 to 0.6 too high, so a large birefringence may be half the real one, and a small one many times too small or of the wrong sign. If p, d or f levels of Te and I form a band edge, spin–orbit coupling mixes them, which can brighten a weak or forbidden transition, though not one that parity forbids, and can shrink the spread between polarisations. r²SCAN+rVV10 misplaces the f levels of Ce, so the transitions from or to them are unreliable.", "A weaker band lies below the main absorption, and the onset at 1 per μm may be either's.", "The remaining notes are on the crystal's structure and ground state.", "The magnetic order is undecided, since the states that were compared may fill their orbitals differently.", "Beside the open 4f shell of trivalent Ce, the gap in r²SCAN+rVV10 usually opens at the 4f levels, and one of this size was typically a third of HSE06's in our tests."]}, "run_times": {"this_property": ["HSE06 single point with band energies (12 atoms, 20 k-points, bands at 9 k-points, spin-polarised): 25 min on 16 vCPUs (Intel Xeon).", "r²SCAN+rVV10 single point with independent-particle optics, 2 runs (12 atoms, 72 k-points, spin-polarised): 5.6 min (1 k-point for the optics, 70 empty bands) and 18 min (132 empty bands, k·p interpolation between the k-points) on 16 vCPUs.", "Together these used 13 vCPU-hours."]}}